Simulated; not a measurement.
{"property": "how strain changes a hop's barrier", "host": "polar Hf0.5Zr0.5O2 with its cations ordered", "formula": "HfZrO4", "defect": "an interstitial Mn", "symbol": "Mn_i", "method": "Plane-wave PAW DFT, in a supercell of 144 sites with one k-point away from Γ, Gaussian smearing of 0.01 eV and no symmetry, at 0 K and without vibrations, dispersion or spin–orbit coupling. The starts are the lowest form and the highest saddle of the lowest path for long-range travel that a search with elastic bands had found in r²SCAN, without strain and with an older build. r²SCAN relaxed the atoms to 0.005 eV/Å without strain, and to 0.01 at each strain of the series. The saddle, to twice those forces, came from a minimum-mode search that tested its curvature and order once but not its ends, and was mostly followed by relaxations across that mode and our own Newton steps along it. HSE06 and PBEsol each moved the atoms again, without strain. Each method has its own lattice and elastic constants, and its cutoff's middle is 570 eV in r²SCAN, 510 eV in HSE06 and 510 eV in PBEsol. Each relaxed cell was searched for lower electronic states, with an open shell's net spin held. A strained one starts from the unstrained structure and magnetic order, so another form may come lower under strain. Dipoles come from the stress less the perfect supercell's, averaged over the defect's own symmetry. Charged formation energies have Kumagai and Oba's correction, with r²SCAN's static permittivity and its slope in the strain. Their dipoles take the band edge's own slope, in place of the program's estimated offset. A barrier is a plain difference of energies.", "known_error": "This kind missed its check against measurements. The main methods missed five measured migration volumes, all small, by 93% of their mean size on average. Only one was in a host with a gap, germanium, where r²SCAN has the right sign but over twice the size. No saddle's anisotropy was checked. A migration volume can depend on the supercell's size, mostly in oxides and Ge. In r²SCAN a larger supercell changed 13 of 77 migration volumes by over 10% and 0.5 Å³, with a median of 19% among those. Ten of them were among the 32 in oxides, and two among the five in Ge.", "definitions": "Strain and stress are positive in tension. The conventional cell's a lies along x and its b in the plane of x and y, and tensors are listed as xx, yy, zz, yz, xz and xy. The elastic dipole is minus the formation energy's slope in the strain, with the atoms' chemical potentials fixed. The relaxation volume is that energy's slope in the pressure, where 1 Å³ is 6.24 meV/GPa. It's the crystal's change of volume at a fixed number of sites. An atom's listed neighbours are only its nearest, and may leave out bonds that are over about a tenth longer. A charged defect's values depend on where its electrons go, and have the Fermi level tied to the valence band's top unless they name the conduction band. Where a strain splits either edge, dipoles and slopes take its mean. The barrier is the saddle's energy over the lowest form's, which needn't lie beside it, and leaves out the defect's formation. The migration dipole is the saddle's less the mean over the lowest form's orientations, and a positive migration volume means that pressure raises the barrier. Under biaxial strain the crystal is a film on the named plane with a free face, and under uniaxial stress a bar along the named direction with free sides, both by linear elasticity.", "notes": ["Another saddle on the path lay within 0.15 eV of this one, and could become the highest under strain.", "Another form lay within 0.15 eV of the lowest, and could fall below it under strain.", "This charge needn't be the stable one at a given Fermi level.", "Without strain, one such path runs only along one line, or any equivalent one, and the search found none as low that spreads further.", "All the methods share a supercell and k-point that needn't have the host's symmetry. Where an unpaired electron has nearly equal orbitals to choose from, that can pick one or turn the dipole."], "host_crystal": {"space_group": "Pc", "a_b_c_Å": {"r²SCAN": [5.265, 5.051, 5.078], "HSE06": [5.256, 5.046, 5.072], "PBEsol": [5.242, 5.034, 5.056]}, "β_in_r²SCAN_degrees": 90.2, "volume_per_atom_Å3": {"r²SCAN": 11.25, "HSE06": 11.21, "PBEsol": 11.12}, "bulk_modulus_GPa": {"r²SCAN": 214, "HSE06": 215, "PBEsol": 215}, "elastic_constants_in_r²SCAN_GPa": {"C11": 374, "C12": 143, "C13": 108, "C15": -1, "C22": 404, "C23": 130, "C25": 3, "C33": 395, "C35": 2, "C44": 92, "C46": -2, "C55": 89, "C66": 130}, "band_gap_eV": {"r²SCAN": 4.47, "HSE06": 5.63, "PBEsol": 3.93}, "gap_under_pressure_meV_per_GPa": {"r²SCAN": 13.0, "HSE06": 10.9, "PBEsol": 14.0}}, "lowest_form": {"charge": 3, "net_spin_μB": 4, "structure_in_r²SCAN": {"point_group_within_0.04_Å": "1", "in_words": "One Mn lies between the sites, with 4 O at 1.83 to 1.90 Å, 1 O at 2.10 Å and 1 Hf at 2.61 Å. The host's other largest moves are Hf by 0.36 Å. The largest moments, in μB, are 3.31 on Mn and 0.12 on O.", "nearest_atoms_Å": ["Mn 0.00 0.00 0.00", "O -1.30 -0.86 -0.96", "O 0.97 1.19 1.04", "O 0.52 1.18 -1.39", "O 0.02 -1.29 1.39", "O 1.35 -1.37 -0.85", "Hf 2.59 0.24 -0.20"]}, "Bader_charges_and_volumes_in_r²SCAN": "Mn +1.64 e and 7.2 Å³; the perfect host's Hf +2.73 e and 9.8 Å³; the perfect host's O -1.36 e and 12.0 Å³; the perfect host's Zr +2.70 e and 9.9 Å³", "elastic_dipole_eV": {"r²SCAN": [32.7, 13.7, 15.7, -1.0, -2.0, -0.8], "HSE06": [36.6, 15.1, 18.6, -2.0, -3.7, -1.5], "PBEsol": [28.2, 11.4, 12.8, 0.0, -1.7, -0.7]}, "relaxation_volume_Å3": {"r²SCAN": 15.9, "HSE06": 18.2, "PBEsol": 13.0}, "relaxation_volume_with_the_Fermi_level_at_the_conduction_band_Å3": {"r²SCAN": 22.2, "HSE06": 23.5, "PBEsol": 19.8}}, "saddle": {"charge": 3, "net_spin_μB": 4, "structure_in_r²SCAN": {"point_group_within_0.04_Å": "1", "in_words": "One Mn lies between the sites, with 3 O at 1.82 to 1.94 Å, 2 O at 2.12 to 2.23 Å, 1 Zr at 2.50 Å and 1 Hf at 2.58 Å. One O has 1 Mn at 1.82 Å, 1 Hf at 2.05 Å and 2 Zr at 2.18 to 2.21 Å, and lies 0.66 Å from a site of O, which in the perfect crystal has 4 neighbours at a mean 2.19 Å. The host's other largest moves are O by 0.92 Å, Hf by 0.64 Å, Zr by 0.49 Å and O by 0.48 Å. The largest moments, in μB, are 3.38 on Mn and 0.10 on O.", "nearest_atoms_Å": ["O -0.41 -0.81 -0.01", "Mn 0.41 0.81 0.01", "O 0.96 2.28 0.95", "O 1.98 -0.30 0.24", "Hf -1.06 -1.91 1.60", "O -1.50 1.43 0.72", "Zr -1.71 0.42 -1.25", "Zr 1.23 -1.94 -0.98", "O -0.46 2.12 -1.57", "Hf 1.89 0.73 2.12", "O 2.25 1.52 3.88"]}, "Bader_charges_and_volumes_in_r²SCAN": "Mn +1.64 e and 7.7 Å³; O -1.24 e and 9.6 Å³", "elastic_dipole_eV": {"r²SCAN": [40.1, 16.3, 22.1, 3.2, 19.5, 5.0], "HSE06": [41.9, 16.5, 23.8, 2.9, 20.1, 5.1], "PBEsol": [38.0, 16.2, 22.6, 3.5, 16.8, 3.5]}, "relaxation_volume_Å3": {"r²SCAN": 19.9, "HSE06": 21.0, "PBEsol": 19.1}, "relaxation_volume_with_the_Fermi_level_at_the_conduction_band_Å3": {"r²SCAN": 26.2, "HSE06": 26.2, "PBEsol": 25.8}}, "hop": {"largest_moves_between_its_ends": "Mn by (-1.4, 0.0, 2.5) Å", "barrier_eV": {"r²SCAN": 2.45, "HSE06": 2.5, "PBEsol": 2.39}, "migration_dipole_eV": {"r²SCAN": [7.5, 2.7, 6.4, 3.2, 21.5, 5.0], "HSE06": [5.3, 1.4, 5.2, 2.9, 23.9, 5.1], "PBEsol": [9.9, 4.9, 10.0, 3.5, 18.4, 3.5]}, "migration_volume_Å3": {"r²SCAN": 4.1, "HSE06": 2.8, "PBEsol": 6.1}, "slopes_of_the_barrier": {"meV_per_%_of_biaxial_strain": {"(0 0 1)": {"r²SCAN": -64, "HSE06": -34, "PBEsol": -85}}, "meV_per_%_of_strain_under_uniaxial_stress": {"[1 0 0]": {"r²SCAN": -62, "HSE06": -43, "PBEsol": -68}}}, "classical_rates_with_an_assumed_prefactor_of_1e13_per_s": {"at_400_°C": {"log10_of_hops_per_s": {"r²SCAN": -5.4, "HSE06": -5.7, "PBEsol": -4.9}, "factor_at_1_GPa_of_pressure": {"r²SCAN": 0.64, "HSE06": 0.74, "PBEsol": 0.52}, "range_of_the_methods_in_decades": 0.8}}}, "agreement_of_the_methods": "Each of the defect's volumes and slopes has 3 methods. Of the 7 that aren't close to zero, they agree on every sign, and their range is a median 28% of the largest size.", "series_in_r²SCAN": {"hydrostatic_pressure": {"volume_change_%": [-1.5, 0.0, 1.5], "pressure_GPa": [3.35, 0.0, -3.07], "lowest_form": {"mean_distance_from_Mn_to_its_4_nearest_O_Å": [1.86, 1.868, 1.887]}, "saddle": {"mean_distance_from_Mn_to_its_3_nearest_O_Å": [1.859, 1.861, 1.862]}, "barrier_eV": [2.548, 2.452, 2.389]}, "biaxial_strain_on_(0 0 1)": {"strain_%": [-2.0, -1.0, 0.0, 1.0, 2.0], "stress_GPa": [-10.07, -4.84, 0.0, 4.34, 8.03], "volume_change_per_unit_strain": 1.4, "lowest_form": {"mean_distance_from_Mn_to_its_4_nearest_O_Å": [1.858, 1.862, 1.868, 1.885, 1.893]}, "saddle": {"mean_distance_from_Mn_to_its_3_nearest_O_Å": [1.848, 1.857, 1.861, 1.866, 1.87]}, "barrier_eV": [2.549, 2.51, 2.452, 2.398, 2.35]}, "uniaxial_stress_along_[1 0 0]": {"strain_%": [-1.0, 0.0, 1.0], "stress_GPa": [-3.23, 0.0, 3.01], "volume_change_per_unit_strain": 0.53, "lowest_form": {"mean_distance_from_Mn_to_its_4_nearest_O_Å": [1.866, 1.868, 1.878]}, "saddle": {"mean_distance_from_Mn_to_its_3_nearest_O_Å": [1.861, 1.861, 1.861]}, "barrier_eV": [2.513, 2.452, 2.395]}}, "run_times": ["r²SCAN relaxation and search for lower states of the perfect supercell, in the DFT code (144 atoms): 185 s on 8 vCPUs (AMD EPYC).", "r²SCAN relaxation and search for lower states, in the DFT code (145 atoms): 268 s on 8 vCPUs (AMD EPYC).", "r²SCAN relaxations and searches for lower states under strain of the perfect supercell, in the DFT code, 3 runs (144 atoms): 378 to 863 s each on 8 vCPUs (AMD EPYC).", "r²SCAN relaxations and searches for lower states under strain, in the DFT code (145 atoms): 3,301 s on 8 vCPUs (AMD EPYC).", "r²SCAN saddle search and search for lower states, in the DFT code (145 atoms): 1,540 s on 8 vCPUs (AMD EPYC).", "r²SCAN saddle searches and searches for lower states under strain, in the DFT code (145 atoms): 10,199 s on 8 vCPUs (AMD EPYC).", "HSE06 relaxation and search for lower states of the perfect supercell, in the DFT code (144 atoms): 38 s on one H100.", "HSE06 relaxation and search for lower states, in the DFT code (145 atoms): 41 s on one H100.", "HSE06 saddle search and search for lower states, in the DFT code (145 atoms): 41 s on one H200.", "PBEsol relaxation and search for lower states of the perfect supercell, in the DFT code (144 atoms): 92 s on 8 vCPUs (AMD EPYC).", "PBEsol relaxation and search for lower states, in the DFT code (145 atoms): 289 s on 8 vCPUs (AMD EPYC).", "PBEsol saddle search and search for lower states, in the DFT code (145 atoms): 1,621 s on 8 vCPUs (AMD EPYC)."]}